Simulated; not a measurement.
{"formula": "Zr2V2GeSi", "space_group": "P4mm", "property": "magnetic moments under pressure", "method": {"name": "r²SCAN, from cells of slightly less and more volume with the shape and atoms relaxed, at 0 K", "program": "dft", "known_error": "In our tests of r²SCAN on three strongly magnetic metals, the net moment's fall with pressure was within 12% of the measured one in two of them, but three times too small in YFe₂, and in 29 crystals whose d ln m/d ln V was 1 or more, another meta-GGA found no magnetic order in half, and typically differed by a factor of two in the rest."}, "caution": "The crystal's structure or ground state is in some doubt; see the notes after the results.", "structure": {"cell": {"a": 3.702, "c": 7.288}, "sites": [["Zr", "1a", 0, 0, 0], ["Zr", "1b", 0.5, 0.5, 0.2794], ["V", "2c", 0.5, 0, 0.6468], ["Ge", "1a", 0, 0, 0.3957], ["Si", "1b", 0.5, 0.5, 0.889]], "relaxed_in": "r²SCAN", "starting_structure": "a calculated one from the Open Quantum Materials Database"}, "values": {"log_moment_slope_with_log_volume": 12.8, "hydrostatic_bulk_modulus_GPa": 143}, "ground_state": {"method": "r²SCAN", "program": "dft", "energy_above_hull_meV_per_atom": 0, "magnetic_order": "antiferromagnetic", "kind_of_order_is_decided_in_this_method": false}, "notes_on_the_results": {"notes": ["With 2% less and more volume (steps of 0.02 in ln V), and the shape and atoms relaxed, in the same magnetic order, the pressure changes by +3.01 and −2.71 GPa, which is a bulk modulus of 143 GPa. Each 1% of volume changes a by 0.35% and c by 0.29%.", "The integral of the spin density's size, which is 0.26 μB per atom, changes by −26.71% when squeezed and by +24.29% when stretched, so d ln m/d ln V is 12.75.", "The remaining notes are on the crystal's structure and ground state.", "The magnetic order is undecided, since the lowest states are too close to rank with confidence. Only some starts reach its moments, and DFT often gives such a metal moments that the real one lacks, so this one's may not be real."]}, "run_times": {"this_property": ["r²SCAN relaxation in a fixed cell, 6 runs (12 atoms, 484 k-points, spin-polarised): from 31 s (2 steps) to 61 s (4 steps) on 16 vCPUs (AMD EPYC), summing to 4.3 min."]}}